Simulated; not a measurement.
{"formula": "PbO", "space_group": "I4/m", "property": "refractive index and optical absorption", "method": {"name": "r²SCAN+rVV10 by independent particles, moved to HSE06's gap, without excitons, local fields, phonons or spin–orbit coupling", "program": "dft", "known_error": "In our tests on 54 crystals with direct gaps over 1.2 eV, it missed the refractive index measured below the gap by 3% on average, while Abbe numbers were about a quarter too high, and absorption near the edge was often only half the measured."}, "notes": ["Local fields would lower the index and the absorption most for light polarised perpendicular to its chains. If p, d or f levels of Pb form a band edge, spin–orbit coupling mixes them, which can brighten a weak or forbidden transition, though not one that parity forbids, and can shrink the spread between polarisations.", "The onsets share the error of HSE06's gap. In our tests on 150 semiconductors to which it gave 1 to 4 eV, HSE06 missed the measured gap by 0.3 eV on average, and was up to about 1 eV too narrow in ionic ones.", "The remaining notes are on the crystal's structure and ground state.", "The gap in r²SCAN+rVV10 is typically 20 to 30% too narrow, by our tests."], "caution": "The crystal's structure or ground state is in some doubt; see the notes after the results.", "structure": {"cell": {"a": 10.194, "c": 3.454}, "sites": [["Pb", "8h", 0.066, 0.2575, 0], ["O", "8h", 0.1295, 0.6437, 0]], "relaxed_in": "r²SCAN+rVV10", "starting_structure": "a calculated one from the Alexandria database"}, "values": {"refractive_index_at_long_wavelengths": 2.33, "electronic_permittivity": 5.45, "refractive_index_at_589_nm": 2.54, "refractive_index_at_589_nm_by_polarisation": {"across c": 2.56, "along c": 2.49}, "birefringence_at_long_wavelengths": 0.018, "birefringence_at_589_nm": 0.069, "abbe_number": null, "onset_of_direct_absorption_at_1_per_μm_eV": 2.49, "onset_above_band_gap_eV": 0.41, "onset_of_direct_absorption_at_10_per_μm_eV": 2.92, "direct_absorption_at_589_nm_per_μm": 0, "efficiency_of_an_ideal_solar_cell_0.5_μm_thick_by_direct_absorption_percent": 10.4}, "measured": ["Measured on PbO (phase not stated): refractive index 2.6 (approximate).", "Measured on PbO (litharge, tetragonal): refractive index 2.665 (at 671 nm, in the basal plane, lithium light).", "Measured on PbO (litharge, P4/nmm): refractive index 2.535 (at 589 nm, along c).", "Measured on PbO (litharge, P4/nmm): refractive index 2.61.", "Measured on PbO (tetragonal (litharge)): refractive index 2.535 (single crystal, at 670.8 nm, along c, 298 K).", "Measured on PbO (litharge, P4/nmm): refractive index 2.665.", "Measured on PbO (P4/nmm): refractive index 2.665 (at 671 nm, in the basal plane).", "Measured on PbO (P4/nmm): refractive index 2.535 (at 671 nm, along c).", "Measured on PbO (massicot, Pbcm): size of the birefringence 0.2 (at 671 nm, greatest minus least index, Li light).", "Measured on PbO (massicot, Pbcm): size of the birefringence 0.2.", "Measured on PbO (phase not stated): size of the birefringence 0.13."], "ground_state": {"method": "r²SCAN+rVV10", "program": "dft", "energy_above_hull_meV_per_atom": 124, "magnetic_order": "none"}, "notes_on_the_results": {"notes": ["Every transition is moved up by 0.52 eV, which makes the least direct gap 2.39 eV, as in HSE06. The band gap in HSE06 is 2.08 eV, and without phonons nothing is absorbed between the two.", "The transition across r²SCAN+rVV10's least direct gap, at Γ, is forbidden or nearly so: its Kane energy 2|p|²/m is under 0.01 eV. The first transition at that point whose mean Kane energy is 1 eV or more lies 0.72 eV higher.", "Some polarisation reaches 1 per μm at 2.46 eV, and at 3.03 eV all of them do, a spread of 0.58 eV. By axis, it is first reached at 2.46 eV across c and 3.03 eV along c.", "Up to 9 eV, the mean ε₂, smoothed by 0.1 eV, has a peak of 7.6 at 5.1 eV.", "The mean index rises by 0.2532 from 656 to 486 nm, for an Abbe number of 6.1, which doesn't count, since the crystal absorbs at or near those wavelengths.", "Sunlight (AM1.5G) offers 12.9 mA/cm² above the band gap of 2.08 eV, of which a film 500 nm thick on a mirror, with no reflection at its front, absorbs 6.4 by direct transitions. With only the radiative loss of a perfect absorber with that gap, a film's efficiency would be 10.4%. With so indirect a gap a real film also absorbs with a phonon's help, as silicon does, and could be far more efficient.", "The remaining notes are on the crystal's structure and ground state.", "The crystal lies 124 meV per atom above another structure of this formula, a measured one (COD 9012701) in space group P4/nmm."]}, "run_times": {"this_property": ["HSE06 single point with band energies (8 atoms, 81 k-points, bands at 4 k-points): 14 s on 16 vCPUs (AMD EPYC).", "r²SCAN+rVV10 single point with independent-particle optics (8 atoms, 96 k-points, 48-point k-mesh for the optics, 75 bands, k·p interpolation between the k-points): 32 s on 4 vCPUs (AMD EPYC).", "r²SCAN+rVV10 single point with independent-particle optics (8 atoms, 96 k-points, 1 k-point for the optics, 14 empty bands): 18 s on 4 vCPUs (AMD EPYC).", "Together these used 7.1 vCPU-minutes."]}}